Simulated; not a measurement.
{"series": "Ions by the loss of F from M(EtCp)F, in the gas", "what_changes": "the central atom, M", "about": "These values are gathered from the members' own records, and the series may have further members that aren't given here. A pair of members is compared in the methods that have both. The methods disagree on it if two put it in opposite orders, each by more than any stated margin, and it's otherwise too close to tell if one is within that margin. Signs are counted likewise. A percentage is null where the mean size is within the margin. Agreement between methods doesn't show that they're right.", "quantities": [{"quantity": "the threshold at 0 K of dissociative attachment, with the electron on what is lost, in eV", "methods_and_checks": ["A threshold is the least energy that an electron has to bring for the parts at rest, with no barrier or resonance calculated, and a negative one means that the step gives out energy. Single points in PySCF, in a triple-zeta basis with diffuse functions (quadruple zeta for CCSD(T)), on ωB97X-D3(BJ) structures, with a shared spin–orbit shift and, unless the value is vertical, zero-point energy. A member may never have been made. Each ion has the lowest form that any start reached. Other isomers weren't searched for, and may lie lower. Thresholds of attachment aren't checked against measurements."], "members": [{"member": "e⁻ + Mg(EtCp)F → Mg(EtCp) + F⁻", "ωB97M-V": 2.81, "PBE0-D3(BJ)": 2.65, "r²SCAN-D4": 2.7, "B2GP-PLYP-D3(BJ)": 2.71, "CCSD(T)": 2.79}, {"member": "e⁻ + Co(EtCp)F → Co(EtCp) + F⁻", "ωB97M-V": 2.07, "PBE0-D3(BJ)": 2.13, "r²SCAN-D4": 2.2, "B2GP-PLYP-D3(BJ)": 1.73}, {"member": "e⁻ + Ni(EtCp)F → Ni(EtCp) + F⁻", "ωB97M-V": 1.85, "PBE0-D3(BJ)": 2.01, "r²SCAN-D4": 2.31, "B2GP-PLYP-D3(BJ)": 1.33}], "agreement": {"margin": 0.05, "all methods": {"on_each_member's_sign": {"agree": 3, "disagree": 0}, "on_each_pair's_order": {"agree": 2, "disagree": 1}}, "PBE0-D3(BJ) against ωB97M-V": {"on_each_member's_sign": {"agree": 3, "disagree": 0}, "on_each_pair's_order": {"agree": 3, "disagree": 0}, "mean_difference": 0.02, "mean_absolute_difference_as_percent_of_the_mean_size": 5.6, "mean_absolute_difference_in_changes_between_members_as_percent_of_their_mean_size": 33.3}, "r²SCAN-D4 against ωB97M-V": {"on_each_member's_sign": {"agree": 3, "disagree": 0}, "on_each_pair's_order": {"agree": 2, "disagree": 1}, "mean_difference": 0.16, "mean_absolute_difference_as_percent_of_the_mean_size": 10.4, "mean_absolute_difference_in_changes_between_members_as_percent_of_their_mean_size": 59.4}, "B2GP-PLYP-D3(BJ) against ωB97M-V": {"on_each_member's_sign": {"agree": 3, "disagree": 0}, "on_each_pair's_order": {"agree": 3, "disagree": 0}, "mean_difference": -0.32, "mean_absolute_difference_as_percent_of_the_mean_size": 14.3, "mean_absolute_difference_in_changes_between_members_as_percent_of_their_mean_size": 43.7}}}, {"quantity": "the threshold at 0 K of dissociative ionisation, in eV", "methods_and_checks": ["A threshold is the least energy that an electron has to bring for the parts at rest, with no barrier or resonance calculated, and a negative one means that the step gives out energy. Single points in PySCF, in a triple-zeta basis with diffuse functions (quadruple zeta for CCSD(T)), on ωB97X-D3(BJ) structures, with a shared spin–orbit shift and, unless the value is vertical, zero-point energy. A member may never have been made. Each ion has the lowest form that any start reached. Other isomers weren't searched for, and may lie lower. The check that follows covers only the members that are marked as within it. On 16 measured thresholds of dissociative ionisation (of halomethanes, three hydrides and three carbonyls), ωB97M-V is off by a mean of 0.25 eV (2.1%), which passes the limit of 3% that was set beforehand, as do its trends."], "members": [{"member": "e⁻ + Mg(EtCp)F → Mg(EtCp)⁺ + F + 2 e⁻", "ωB97M-V": 12.43, "PBE0-D3(BJ)": 12.31, "r²SCAN-D4": 12.44, "B2GP-PLYP-D3(BJ)": 12.49, "CCSD(T)": 12.55}, {"member": "e⁻ + Co(EtCp)F → Co(EtCp)⁺ + F + 2 e⁻", "ωB97M-V": 11.91, "PBE0-D3(BJ)": 11.75, "r²SCAN-D4": 11.93, "B2GP-PLYP-D3(BJ)": 11.93}, {"member": "e⁻ + Ni(EtCp)F → Ni(EtCp)⁺ + F + 2 e⁻", "note": "The methods disagree on the spin of Ni(EtCp)⁺: the singlet is lower in B2GP-PLYP-D3(BJ), by up to 0.13 eV. The relaxed Ni(EtCp)⁺ is taken as the triplet in every method. ", "ωB97M-V": 11.86, "PBE0-D3(BJ)": 11.74, "r²SCAN-D4": 11.93, "B2GP-PLYP-D3(BJ)": 11.87}], "agreement": {"margin": 0.05, "all methods": {"on_each_member's_sign": {"agree": 3, "disagree": 0}, "on_each_pair's_order": {"agree": 2, "disagree": 0, "too_close_to_tell": 1}}, "PBE0-D3(BJ) against ωB97M-V": {"on_each_member's_sign": {"agree": 3, "disagree": 0}, "on_each_pair's_order": {"agree": 2, "disagree": 0, "too_close_to_tell": 1}, "mean_difference": -0.133, "mean_absolute_difference_as_percent_of_the_mean_size": 1.1, "mean_absolute_difference_in_changes_between_members_as_percent_of_their_mean_size": 7.0}, "r²SCAN-D4 against ωB97M-V": {"on_each_member's_sign": {"agree": 3, "disagree": 0}, "on_each_pair's_order": {"agree": 2, "disagree": 0, "too_close_to_tell": 1}, "mean_difference": 0.0333, "mean_absolute_difference_as_percent_of_the_mean_size": 0.3, "mean_absolute_difference_in_changes_between_members_as_percent_of_their_mean_size": 10.5}, "B2GP-PLYP-D3(BJ) against ωB97M-V": {"on_each_member's_sign": {"agree": 3, "disagree": 0}, "on_each_pair's_order": {"agree": 2, "disagree": 0, "too_close_to_tell": 1}, "mean_difference": 0.03, "mean_absolute_difference_as_percent_of_the_mean_size": 0.2, "mean_absolute_difference_in_changes_between_members_as_percent_of_their_mean_size": 8.8}}}, {"quantity": "the threshold at 0 K of dissociative attachment, with the electron on what remains, in eV", "methods_and_checks": ["A threshold is the least energy that an electron has to bring for the parts at rest, with no barrier or resonance calculated, and a negative one means that the step gives out energy. Single points in PySCF, in a triple-zeta basis with diffuse functions (quadruple zeta for CCSD(T)), on ωB97X-D3(BJ) structures, with a shared spin–orbit shift and, unless the value is vertical, zero-point energy. A member may never have been made. Each ion has the lowest form that any start reached. Other isomers weren't searched for, and may lie lower. Thresholds of attachment aren't checked against measurements."], "members": [{"member": "e⁻ + Mg(EtCp)F → Mg(EtCp)⁻ + F", "ωB97M-V": 5.01, "PBE0-D3(BJ)": 4.9, "r²SCAN-D4": 5.12, "B2GP-PLYP-D3(BJ)": 5.07, "CCSD(T)": 5.04}, {"member": "e⁻ + Co(EtCp)F → Co(EtCp)⁻ + F", "ωB97M-V": 4.75, "PBE0-D3(BJ)": 4.55, "r²SCAN-D4": 4.5, "B2GP-PLYP-D3(BJ)": 4.31}, {"member": "e⁻ + Ni(EtCp)F → Ni(EtCp)⁻ + F", "note": "The singlet of Ni(EtCp)⁻ lies too close to its triplet to be sure of its spin.", "ωB97M-V": 4.6, "PBE0-D3(BJ)": 4.5, "r²SCAN-D4": 4.73, "B2GP-PLYP-D3(BJ)": 4.0}], "agreement": {"margin": 0.05, "all methods": {"on_each_member's_sign": {"agree": 3, "disagree": 0}, "on_each_pair's_order": {"agree": 2, "disagree": 1}}, "PBE0-D3(BJ) against ωB97M-V": {"on_each_member's_sign": {"agree": 3, "disagree": 0}, "on_each_pair's_order": {"agree": 2, "disagree": 0, "too_close_to_tell": 1}, "mean_difference": -0.137, "mean_absolute_difference_as_percent_of_the_mean_size": 2.9, "mean_absolute_difference_in_changes_between_members_as_percent_of_their_mean_size": 24.4}, "r²SCAN-D4 against ωB97M-V": {"on_each_member's_sign": {"agree": 3, "disagree": 0}, "on_each_pair's_order": {"agree": 2, "disagree": 1}, "mean_difference": -0.00333, "mean_absolute_difference_as_percent_of_the_mean_size": 3.4, "mean_absolute_difference_in_changes_between_members_as_percent_of_their_mean_size": 92.7}, "B2GP-PLYP-D3(BJ) against ωB97M-V": {"on_each_member's_sign": {"agree": 3, "disagree": 0}, "on_each_pair's_order": {"agree": 3, "disagree": 0}, "mean_difference": -0.327, "mean_absolute_difference_as_percent_of_the_mean_size": 7.7, "mean_absolute_difference_in_changes_between_members_as_percent_of_their_mean_size": 161.0}}}]}